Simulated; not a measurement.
{"formula": "MgPt6Sb", "space_group": "P4/mmm", "property": "Bader charges", "method": {"name": "r²SCAN, with Bader's analysis of the density", "program": "our DFT code", "known_error": "In our tests on over 100 crystals, our DFT code's and VASP's mean charges of an element differed by 0.01 e in the median, and by about 0.3 e at most, in perchlorates, where our DFT code's match a calculation with all the electrons."}, "notes": ["Sites are numbered by element in the order of the structure's list, and are given only where an element's atoms differ by 0.05 e or more.", "A Bader charge is not an oxidation state: in a salt it's usually smaller, and in an alloy it also counts how the atoms share the space.", "Our own script averages the atoms' charges, and gives any maximum of the density on a bond between two like atoms of a non-metal or metalloid to those atoms.", "Electrons between the atoms, as in an electride, count as an atom's unless the density has a maximum there.", "The values leave out spin–orbit coupling."], "structure": {"cell": {"a": 3.974, "c": 8.018}, "sites": [["Mg", "1a", 0, 0, 0], ["Pt", "1c", 0.5, 0.5, 0], ["Pt", "1d", 0.5, 0.5, 0.5], ["Pt", "4i", 0, 0.5, 0.2426], ["Sb", "1b", 0, 0, 0.5]], "relaxed_in": "r²SCAN", "starting_structure": "a calculated one from the Alexandria database"}, "values": {"mean_charges_e": {"Mg": 1.66, "Pt": -0.46, "Sb": 1.09}, "charges_of_unlike_sites_e": {"Pt1": -0.49, "Pt2": -0.41, "Pt3": -0.46}, "mean_basin_volumes_Å3": {"Mg": 5.0, "Pt": 17.8, "Sb": 14.8}}, "ground_state": {"method": "r²SCAN", "program": "our DFT code", "energy_above_hull_meV_per_atom": 28, "magnetic_order": "none"}, "run_times": {"this_property": ["Our DFT code, r²SCAN single point with Bader charges (8 atoms, 648 k-points): 33 s on 4 vCPUs (Intel Xeon)."]}}